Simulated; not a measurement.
{"formula": "Zr2Ti4Ga3C3", "space_group": "C2/c", "property": "relaxed structure and formation energy", "method": {"name": "r²SCAN", "program": "dft", "known_error": "On alloys and other crystals with few anions or none in our tests, it missed measured formation enthalpies by 0.05 eV per atom and volumes by 1.5% on average. Its competing phases and elements may have used any of our builds. Put on one zero, their energies agreed within 0.13 meV per atom in nine of ten, but about one magnetic run in fifty ended in another state."}, "notes": ["A learned potential took the relaxation's first steps, and DFT finished it. No distortion of lower symmetry was looked for, except any that an order of spins or orbitals brings, so the crystal may be unstable against one.", "The hull is built from a list of measured and predicted phases of these elements, in the same method. Most of those were relaxed by a learned potential and then loosely by DFT, which in a few left the potential's cell as it was.", "In our tests the cohesive energies of 22 transition metals missed by 0.4 eV per atom on average, and a compound carries its elements' errors in proportion.", "The states at the Fermi level are averaged over about 0.1 eV.", "A label such as Ti1 counts that element's sites, in the structure's order.", "Our list of phases has no other structure of this formula, so none was compared."], "values": {"formation_energy_eV_per_atom": -0.872, "energy_above_hull_meV_per_atom": 3, "cohesive_energy_eV_per_atom": 5.99, "band_gap_eV": 0.0, "states_at_fermi_level_per_eV_per_atom": 0.4, "unenhanced_sommerfeld_coefficient_mJ_per_K2_per_mol_of_atoms": 0.93, "density_g_per_cm3": 5.96, "volume_Å3_per_atom": 14.37, "magnetic_order": "none", "dimensions_of_bonding": 3, "is_polar": false, "nearest_neighbours_Å": {"Ti–C": 2.1, "Zr–C": 2.3, "Ga–Ga": 2.77}, "neighbours": {"Zr": "3 C at 2.30 Å, 8 Ti at 3.07 to 3.18 Å, 3 Ga (1 at 3.11, 1 at 3.12 and 1 at 3.13 Å) and 1 Zr at 3.33 Å", "Ti1 and Ti2": "3 C at 2.10 to 2.12 Å, 3 Ga at 2.77 to 2.79 Å, 5 Ti at 2.84 to 3.16 Å and 4 Zr at 3.07 to 3.18 Å", "Ga1 and Ga2": "4 Ga at 2.77 Å, 4 Ti at 2.77 to 2.79 Å and 2 Zr at 3.11 to 3.13 Å", "C1 and C2": "4 Ti at 2.10 to 2.12 Å and 2 Zr at 2.30 Å [CTi₄Zr₂ octahedron, angles 84 to 97°]"}, "lowest_mixture_of_other_formulas": [{"formula": "Ti3GaC2", "space_group": "P6_3/mmc", "share_of_atoms": 0.667, "formation_energy_eV_per_atom": -0.925, "structure_is_by_analogy": true}, {"formula": "ZrGa", "space_group": "I4_1/amd", "share_of_atoms": 0.259, "formation_energy_eV_per_atom": -0.724, "structure_is_from": "the Materials Project"}, {"formula": "Zr4GaC3", "space_group": "P6_3/mmc", "share_of_atoms": 0.074, "formation_energy_eV_per_atom": -0.941, "structure_is_from": "OQMD"}], "energy_above_that_mixture_meV_per_atom": 3}, "structure": {"cell": {"a": 9.424, "b": 5.44, "c": 13.816, "beta": 103.16}, "sites": [["Zr", "8f", 0.0473, 0.082, 0.8957], ["Ti", "8f", 0.1102, 0.4127, 0.0808], ["Ti", "8f", 0.2251, 0.4183, 0.4192], ["Ga", "4e", 0, 0.4703, 0.25], ["Ga", "8f", 0.2228, 0.1388, 0.2503], ["C", "4c", 0.25, 0.25, 0], ["C", "8f", 0.0844, 0.2532, 0.5001]], "relaxed_in": "r²SCAN", "before_relaxation": {"source": "a calculated one from the Open Quantum Materials Database", "space_group": "C2/c", "cell": {"a": 9.461, "b": 5.463, "c": 13.866, "beta": 103.12}, "sites": [["Zr", "8f", 0.0478, 0.082, 0.8965], ["Ti", "8f", 0.1101, 0.4135, 0.0807], ["Ti", "8f", 0.2249, 0.4183, 0.4193], ["Ga", "4e", 0, 0.477, 0.25], ["Ga", "8f", 0.2202, 0.1374, 0.2502], ["C", "4c", 0.25, 0.25, 0], ["C", "8f", 0.0841, 0.2526, 0.5]]}}, "notes_on_the_results": {"notes": ["Through its 3 C, Zr shares edges with 1 Zr and 2 Ti, and corners with 1 Zr (Zr–C–Zr 180°) and 8 Ti. Through its 3 C, each Ti shares edges with 1 Zr and 2 Ti, and corners with 4 Zr and 5 Ti (Ti–C–Ti 95 to 180°). That count leaves out Ga.", "The formation energy is relative to ω-Zr (lower in r²SCAN than its usual form), ω-Ti (lower in r²SCAN than its usual form), α-Ga and graphite.", "No lower state came from starting with parallel or opposed spins."]}, "run_times": {"relaxation_and_ground_state": ["The learned potential PET-MAD, first guess at the structure, which DFT may not use (24 atoms): 20 s on 4 vCPUs (AMD EPYC).", "r²SCAN single point (24 atoms, 30 k-points, spin-polarised): 68 s on 4 vCPUs (AMD EPYC).", "r²SCAN single point, 10 runs: from 8 s (24 atoms, 120 k-points, light settings) to 71 s (48 atoms, 60 k-points, spin-polarised, light settings) on 16 vCPUs (AMD EPYC), summing to 4.8 min.", "r²SCAN relaxation (24 atoms, 120 k-points, 5 steps): 24 s on 16 vCPUs (AMD EPYC).", "r²SCAN single point with band energies (24 atoms, 147 k-points, bands at 164 k-points): 41 s on 16 vCPUs (AMD EPYC).", "Together these used 1.7 vCPU-hours."]}}